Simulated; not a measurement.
{"title": "Co-reactant's ligand exchange, on α-cristobalite SiO₂(101) with 4.9 single silanols per nm²: first Si(nPr)Cl₃ binds at O–H and loses Cl as HCl; and in this step H₂O replaces the grafted group's Cl with OH, releasing HCl, helped by one H₂O from the gas, which passes the proton on", "sort": "co-reactant's ligand exchange", "process": "Steps of this sort occur in a co-reactant's half-cycle of atomic layer deposition. These molecules and this surface are one of many combinations that were calculated for comparison, and need not be a working process.", "equation": "O–Si(nPr)Cl₂* + H₂O + H₂O → O–Si(nPr)Cl(OH)* + HCl + H₂O", "notation": "A star marks what is bound to the surface. The atoms before a grafted atom count the surface's hydrogens that its ligands have taken, and it may be bonded to more. nPr is propyl. Energies from the gas include the helping molecule's own adsorption.", "surface": "α-cristobalite SiO₂(101) with 4.9 single silanols per nm², carrying the product of O–H* + Si(nPr)Cl₃ → O–Si(nPr)Cl₂* + HCl. Its Si atom is bonded to one O of the face's own", "molecules": ["Si(nPr)Cl₃, trichloro(propyl)silane", "H₂O, water", "HCl, hydrogen chloride"], "series": [{"series": "on α-cristobalite SiO₂(101) with 4.9 single silanols per nm²: first Si(nPr)L₃ binds at O–H and loses L as HL; and in this step H₂O replaces the grafted group's L with OH, releasing HL, helped by one H₂O from the gas, which passes the proton on", "what_changes": "the ligand L", "here": "Cl"}, {"series": "on α-cristobalite SiO₂(101) with 4.9 single silanols per nm²: first a precursor of Si binds at O–H and loses Cl as HCl; and in this step H₂O replaces the grafted group's Cl with OH, releasing HCl, helped by one H₂O from the gas, which passes the proton on", "what_changes": "the rest of the precursor", "here": "Si(nPr)Cl₃"}, {"series": "on α-cristobalite SiO₂(101) with 4.9 single silanols per nm²: first Si(nPr)Cl₃ binds at O–H and loses Cl as HCl; and in this step H₂O replaces the grafted group's Cl with OH, releasing HCl, with or without a helper, whose own adsorption counts in energies from the gas", "what_changes": "the helping molecule", "here": "one H₂O from the gas, which passes the proton on"}], "method": {"slab": "The slab was cut from the bulk crystal, with two sheets of tetrahedra. Its lowest layers are held at the bulk's places, and their cut bonds are capped with H. Its top was annealed with the learned potential PET-MAD-S 1.6, and r²SCAN+rVV10 then chose among several forms. The cell has r²SCAN+rVV10's own lattice constants. For this record DFT relaxed all but the 40 held atoms of the slab's 124 (Si₃₃C₃H₂₂O₆₄Cl₂), in a periodic cell of 12.86 by 12.86 Å at 99° (1.63 nm²) that is 27.5 Å high.", "dft": "Plane-wave PAW DFT in our DFT code, with a cutoff of 540 eV (around which the plane waves fade out), the Γ point alone, Gaussian smearing of 0.01 eV and a dipole correction. Each gas is one molecule in a box, at the same cutoff. Structures were converged on r²SCAN+rVV10's own forces, to 0.03 eV/Å unless a doubt says otherwise, by our optimiser, in which a learned potential only chooses the next point. Each energy is then a single point with a search for lower electronic states, magnetic ones included. The values in HSE06-D3(BJ), rev-vdW-DF2, RPBE and ωB97M-V are such single points on r²SCAN+rVV10's structures, and not those methods' own minima or saddles. RPBE has no dispersion term, so can put a state that dispersion binds, as it does a large adsorbed molecule, far too high.", "search": "Paths were searched with the potential PET-MAD (PET-MAD-S 1.6, learned from r²SCAN without spin), with D3(BJ) added. From 2 choices of reacting atoms it relaxed 288 poses with the bonds half made, tried to climb from 45 of them to saddles, and drove the bonds from 20 other starts, and found 9 paths, repeats included. A second learned potential made 184 further searches for saddles and relaxed 200 poses of the adsorbed gas. The path that is given began as the second potential's proposal. 9 of the lowest paths were then tried in DFT. Each saddle has a negative curvature in DFT, and was followed down on both sides. A lower path, or another reaction altogether, may exist. Any barrier between the gas and the path's start wasn't searched for in DFT.", "clusters": "A value “on a cluster” is the slab's in ωB97M-V, plus the named method's less ωB97M-V's on CH8Cl2O3Si, which is cut from each structure around the reacting atoms, with H on its 2 cut bonds. A gas is its own cluster. Those runs are our DFT code's, all-electron and scalar-relativistic, with the functionals in x2c-TZVPPall with added diffuse functions, and with no counterpoise correction. CCSD(T) is on restricted Hartree–Fock orbitals, with a frozen core and frozen natural orbitals, in x2c-TZVPPall, and MP2 adds the step to x2c-QZVPPall with diffuse functions, without extrapolating. Whatever the cluster leaves out, such as most of a molecule's binding by dispersion, stays the hybrid's. As a test of the cut, the change from r²SCAN+rVV10 to ωB97M-V in the barrier differs by 0.09 eV between cluster and slab, or 10% of that value.", "zero_point_terms": "They are harmonic, from the vibrations of 13 atoms at and around the reacting bonds, with all the others held. Each is for r²SCAN+rVV10's own states, and needn't suit a method whose value is between others.", "warnings": "The optimiser's points go through the program's interface for dynamics, which can warn of a trajectory's energy whenever the search jumps to an unrelated structure. A real change of electronic state at a given structure shows against its single point, and is then listed as a doubt."}, "known_errors": ["This sort of step missed our check against measurements. Against 4 measured apparent activation energies, of silanes with silica's OH and of water with Al–CH₃, with zero-point terms added, r²SCAN+rVV10 was off by 0.27 eV on average (31% of their mean size), and too low in 2. On the same structures the error was 0.26 eV (30%) in HSE06-D3(BJ), 0.28 eV (33%) in rev-vdW-DF2, 0.48 eV (56%) in RPBE. Of 5 differences over 0.3 eV between those cases, r²SCAN+rVV10 had the right sign in 3, and was off by 0.45 eV (55%) on average. One reference was measured in supercritical CO₂, and one is our slope through two measured rates. No barrier of a metal precursor, or on a nitride, was checked. As a rough test of energies, one molecule's ligand exchanges in r²SCAN+rVV10 released this share of a whole cycle's measured heat, which includes the film's condensation: 72% for Al₂O₃.", "In 97 random steps of this kind, searched with one potential, a second search with twice the tries found a path more than 0.1 eV lower, or one with no barrier, in 16, where barriers averaged 0.9 eV. Three slower ones hadn't ended, and neither search can find a mechanism that wasn't among its routes.", "On our structures, mostly of non-metals, VASP's single points repeated 133 of r²SCAN+rVV10's barriers to 0.008 eV on average (1% of their mean size), and 159 reaction energies to 0.012 eV (1%). A finer k-mesh moved such values by under 0.01 eV on average (under 1%), and by 0.17 eV at most.", "Energies are electronic ones, extrapolated to no smearing, with no zero-point, thermal or entropy terms and no spin–orbit coupling. They hold for this slab and coverage, and the slab's size wasn't varied for this case."], "doubts": ["Some of these results are doubtful; see the notes after them."], "reacting_bonds": {"site_and_mechanism": "at the grafted Si, with H₂O passing the proton on", "bonds_to_form": ["H126–O128", "H129–Cl124", "Si112–O125"], "bonds_to_break": ["O128–H129", "O125–H126", "Si112–Cl124"]}, "outcome": "Two saddles were found on the path. The path's largest rise is from the adsorbed complex to the products apart.", "values": [{"quantity": "barrier", "definition": "The energy of saddle 1 less that of the adsorbed complex. It's the path's largest rise from a minimum to a later saddle. The path itself starts 0.51 eV above the latter, and no barrier between those two was calculated. In CCSD(T) on a cluster, RPBE and ωB97M-V, another of the path's saddles or minima gives a larger value, which is the one given.", "eV": {"r²SCAN+rVV10": 0.93, "CCSD(T) on a cluster": 1.05, "HSE06-D3(BJ)": 0.95, "rev-vdW-DF2": 0.94, "RPBE": 1.01, "ωB97M-V": 0.96}, "agreement": "The slab's 4 methods with dispersion span 0.03 eV, or 3% of r²SCAN+rVV10's value.", "zero_point_term_to_add_eV": {"r²SCAN+rVV10": -0.05}}, {"quantity": "saddle's energy from the gas", "definition": "The energy of saddle 1 less that of the reactants apart. It's negative where the saddle lies below the gas's level. In CCSD(T) on a cluster, RPBE and ωB97M-V, another of the path's saddles or minima gives a larger value, which is the one given.", "eV": {"r²SCAN+rVV10": -0.34, "CCSD(T) on a cluster": -0.05, "HSE06-D3(BJ)": -0.2, "rev-vdW-DF2": -0.19, "RPBE": 0.54, "ωB97M-V": -0.16}, "agreement": "The slab's 4 methods with dispersion agree on the sign, and span 0.18 eV, or 53% of r²SCAN+rVV10's value. RPBE, without dispersion, has the opposite sign to r²SCAN+rVV10.", "zero_point_term_to_add_eV": {"r²SCAN+rVV10": 0.2}}, {"quantity": "reverse barrier", "definition": "The energy of saddle 1 less that of the path's end. It's the largest such rise on the way back from the path's end. In CCSD(T) on a cluster, RPBE and ωB97M-V, another of the path's saddles or minima gives a larger value, which is the one given.", "eV": {"r²SCAN+rVV10": 0.79, "CCSD(T) on a cluster": 0.91, "HSE06-D3(BJ)": 0.79, "rev-vdW-DF2": 0.8, "RPBE": 1.06, "ωB97M-V": 0.82}, "agreement": "The slab's 4 methods with dispersion span 0.03 eV, or 4% of r²SCAN+rVV10's value.", "zero_point_term_to_add_eV": {"r²SCAN+rVV10": 0.07}}, {"quantity": "largest rise", "definition": "Each method's own largest rise from one state to a later one, between the reactants and the products, among the states that it calculated. In r²SCAN+rVV10 it's from the adsorbed complex to the products apart.", "eV": {"r²SCAN+rVV10": 1.02, "CCSD(T) on a cluster": 1.05, "HSE06-D3(BJ)": 0.98, "rev-vdW-DF2": 0.94, "RPBE": 1.01, "ωB97M-V": 0.96}, "agreement": "The slab's 4 methods with dispersion span 0.08 eV, or 8% of r²SCAN+rVV10's value.", "zero_point_term_to_add_eV": {"r²SCAN+rVV10": -0.29}}, {"quantity": "adsorption energy", "definition": "The energy of the adsorbed complex less that of the reactants apart. It's negative where the gas binds, before it reacts. Only places near the reacting sites were searched.", "eV": {"r²SCAN+rVV10": -1.27, "CCSD(T) on a cluster": -1.09, "HSE06-D3(BJ)": -1.15, "rev-vdW-DF2": -1.12, "RPBE": -0.47, "ωB97M-V": -1.12}, "agreement": "The slab's 4 methods with dispersion agree on the sign, and span 0.15 eV, or 12% of r²SCAN+rVV10's value. RPBE, without dispersion, has the same sign as r²SCAN+rVV10.", "zero_point_term_to_add_eV": {"r²SCAN+rVV10": 0.24}}, {"quantity": "reaction energy", "definition": "The energy of the products apart less that of the reactants apart. It's negative where the step releases energy. The surface after was relaxed from this path's end, and may not be in its lowest form.", "eV": {"r²SCAN+rVV10": -0.25, "CCSD(T) on a cluster": -0.24, "HSE06-D3(BJ)": -0.16, "rev-vdW-DF2": -0.19, "RPBE": -0.21, "ωB97M-V": -0.22}, "agreement": "The slab's 4 methods with dispersion agree on the sign, and span 0.09 eV, or 36% of r²SCAN+rVV10's value. RPBE, without dispersion, has the same sign as r²SCAN+rVV10.", "zero_point_term_to_add_eV": {"r²SCAN+rVV10": -0.04}}, {"quantity": "reaction energy to the lowest product found", "definition": "The same equation's energy, to the lowest product of a separate search over sites and conformers, which a learned potential proposed and DFT relaxed. No path to that product was calculated. This case's series take this value. Its route or site, before it relaxed: at the grafted Si, with H₂O passing the proton on. In it Si112 is bonded to O98, O125, C115 and Cl123; O125 is bonded to H127 and Si112.", "eV": {"r²SCAN+rVV10": -0.37, "HSE06-D3(BJ)": -0.27, "rev-vdW-DF2": -0.33, "RPBE": -0.22, "ωB97M-V": -0.36}, "agreement": "The slab's 4 methods with dispersion agree on the sign, and span 0.10 eV, or 27% of r²SCAN+rVV10's value. RPBE, without dispersion, has the same sign as r²SCAN+rVV10."}, {"quantity": "reaction energy before anything leaves", "definition": "The energy of the path's end less that of the reactants apart.", "eV": {"r²SCAN+rVV10": -1.12, "CCSD(T) on a cluster": -0.96, "HSE06-D3(BJ)": -0.99, "rev-vdW-DF2": -0.99, "RPBE": -0.52, "ωB97M-V": -0.98}, "agreement": "The slab's 4 methods with dispersion agree on the sign, and span 0.14 eV, or 13% of r²SCAN+rVV10's value. RPBE, without dispersion, has the same sign as r²SCAN+rVV10.", "zero_point_term_to_add_eV": {"r²SCAN+rVV10": 0.12}}, {"quantity": "desorption energy of what leaves", "definition": "The energy of the products apart less that of the path's end. It includes the surface's relaxation afterwards, and no barrier to it was searched for.", "eV": {"r²SCAN+rVV10": 0.88, "CCSD(T) on a cluster": 0.72, "HSE06-D3(BJ)": 0.83, "rev-vdW-DF2": 0.8, "RPBE": 0.31, "ωB97M-V": 0.75}, "agreement": "The slab's 4 methods with dispersion agree on the sign, and span 0.13 eV, or 15% of r²SCAN+rVV10's value. RPBE, without dispersion, has the same sign as r²SCAN+rVV10.", "zero_point_term_to_add_eV": {"r²SCAN+rVV10": -0.17}}], "rate_constants": {"about": "log₁₀ of rates in s⁻¹ over one saddle at one site, by harmonic transition-state theory. Each takes its method's energies, and r²SCAN+rVV10's quantum vibrations of the atoms that the zero-point terms cover, with those under 50 cm⁻¹ raised to that. The spread is that of the methods with dispersion. It isn't the whole error, since tunnelling, other paths, anharmonic motion and the other atoms' entropy are left out. None is given where a barrier is too low for the theory, or from a molecule that the method binds by under 3kT. They haven't been checked against measurements, and aren't rates of growth or etching.", "tables": [{"of": "From the adsorbed complex over saddle 1. The molecule can desorb instead, so this doesn't rank gases by how readily they react. In CCSD(T) on a cluster, RPBE and ωB97M-V another saddle or minimum gives a larger rise, so there the step is probably slower.", "rates": [{"celsius": 100, "log10_per_second": {"r²SCAN+rVV10": 1.2, "CCSD(T) on a cluster": 1.6, "HSE06-D3(BJ)": 1.0, "rev-vdW-DF2": 1.2, "RPBE": 0.9, "ωB97M-V": 2.2}, "spread_in_decades": 1.2}, {"celsius": 200, "log10_per_second": {"r²SCAN+rVV10": 3.9, "CCSD(T) on a cluster": 4.1, "HSE06-D3(BJ)": 3.7, "rev-vdW-DF2": 3.8, "RPBE": 3.6, "ωB97M-V": 4.6}, "spread_in_decades": 0.9}, {"celsius": 300, "log10_per_second": {"r²SCAN+rVV10": 5.6, "CCSD(T) on a cluster": 5.8, "HSE06-D3(BJ)": 5.4, "rev-vdW-DF2": 5.5, "RPBE": 5.4, "ωB97M-V": 6.2}, "spread_in_decades": 0.8}, {"celsius": 400, "log10_per_second": {"r²SCAN+rVV10": 6.8, "CCSD(T) on a cluster": 7.0, "HSE06-D3(BJ)": 6.7, "rev-vdW-DF2": 6.8, "RPBE": 6.6, "ωB97M-V": 7.3}, "spread_in_decades": 0.6}]}, {"of": "Backwards from the path's end over saddle 1. The molecule can desorb instead, so this doesn't rank gases by how readily they react. In CCSD(T) on a cluster, RPBE and ωB97M-V another saddle or minimum gives a larger rise, so there the step is probably slower.", "rates": [{"celsius": 100, "log10_per_second": {"r²SCAN+rVV10": 0.6, "CCSD(T) on a cluster": 0.7, "HSE06-D3(BJ)": 0.4, "rev-vdW-DF2": 0.3, "RPBE": -2.4, "ωB97M-V": 1.5}, "spread_in_decades": 1.2}, {"celsius": 200, "log10_per_second": {"r²SCAN+rVV10": 3.1, "CCSD(T) on a cluster": 3.2, "HSE06-D3(BJ)": 3.0, "rev-vdW-DF2": 2.9, "RPBE": 0.7, "ωB97M-V": 3.8}, "spread_in_decades": 0.9}, {"celsius": 300, "log10_per_second": {"r²SCAN+rVV10": 4.7, "CCSD(T) on a cluster": 4.8, "HSE06-D3(BJ)": 4.6, "rev-vdW-DF2": 4.6, "RPBE": null, "ωB97M-V": 5.3}, "spread_in_decades": 0.7}, {"celsius": 400, "log10_per_second": {"r²SCAN+rVV10": 5.9, "CCSD(T) on a cluster": 6.0, "HSE06-D3(BJ)": 5.8, "rev-vdW-DF2": 5.7, "RPBE": null, "ωB97M-V": 6.4}, "spread_in_decades": 0.7}]}]}, "notes": ["Where two minima follow each other on the path, the saddle between them wasn't located. They can differ in conformation or in bonding."], "states": {"about": "All of these are r²SCAN+rVV10's, unless a key names another method. An atom's number is its place in the cell, and a bonded neighbour is any atom within about 1.3 times the sum of the covalent radii, which at a saddle can be a mere contact. Energies count from the surface before the step, with any arriving gas far away. An imaginary wavenumber is from DFT's curvature along a direction that the optimiser's model gave, so its size is a lower limit. Stiff vibrations are the harmonic ones above 1300 cm⁻¹, of the atoms around the reacting bonds alone. A slab's gap and edges are those of the whole thin slab at its k-points, surface states and underside included, so they aren't the material's own. Where a molecule has no bound empty level, its LUMO is a state of its box. The dipole is the whole cell's, and is positive where its positive end is on top.", "in_order": [{"state": "the surface before the step", "is": "a minimum", "lengths_Å": {"Si112–Cl124": 2.06}, "stiff_vibrations_per_cm": [1429, 3003, 3051], "bonded_neighbours_Å": {"Si112": "O98 1.62, C115 1.84, Cl123 2.05, Cl124 2.06", "Cl124": "Si112 2.06"}, "bader_charges_e": {"Si112": 3.08, "Cl124": -0.78}, "gap_eV": {"r²SCAN+rVV10": 6.51, "HSE06-D3(BJ)": 7.37}, "band_edges_from_the_vacuum_eV": {"r²SCAN+rVV10": {"highest_filled": -7.94, "lowest_empty": -1.43}, "HSE06-D3(BJ)": {"highest_filled": -8.59, "lowest_empty": -1.22}}, "dipole_e_Å": 0.02}, {"state": "the first arriving gas", "is": "a molecule of H₂O", "lengths_Å": {"O125–H126": 0.96}, "stiff_vibrations_per_cm": [1642, 3811, 3913], "bonded_neighbours_Å": {"O125": "H126 0.96, H127 0.96", "H126": "O125 0.96"}, "bader_charges_e": {"O125": -1.13, "H126": 0.57}, "homo_lumo_gap_eV": {"r²SCAN+rVV10": 7.22, "HSE06-D3(BJ)": 7.97}}, {"state": "the second arriving gas", "is": "a molecule of H₂O", "lengths_Å": {"O128–H129": 0.96}, "stiff_vibrations_per_cm": [1642, 3811, 3913], "bonded_neighbours_Å": {"O128": "H129 0.96, H130 0.96", "H129": "O128 0.96"}, "bader_charges_e": {"O128": -1.13, "H129": 0.57}, "homo_lumo_gap_eV": {"r²SCAN+rVV10": 7.22, "HSE06-D3(BJ)": 7.97}}, {"state": "the adsorbed complex", "is": "a minimum off the path, the lowest that was found with the gas whole, which may lie at another site", "energy_eV": -1.27, "lengths_Å": {"H126–O128": 2.81, "O128–H129": 0.97, "O125–H126": 0.96, "O128–H101": 1.6, "O125–H108": 1.71}, "bonded_neighbours_Å": {"H101": "O97 1.00", "H108": "O104 0.99", "O125": "H126 0.96, H127 0.98", "H126": "O125 0.96", "O128": "H129 0.97, H130 0.97", "H129": "O128 0.97"}, "bader_charges_e": {"H101": 0.66, "H108": 0.65, "O125": -1.2, "H126": 0.59, "O128": -1.22, "H129": 0.62, "sum over the atoms from the gas": 0.03}, "gap_eV": {"r²SCAN+rVV10": 6.4, "HSE06-D3(BJ)": 7.23}, "dipole_e_Å": 0.05}, {"state": "the path's start", "is": "a minimum", "energy_eV": -0.76, "lengths_Å": {"H126–O128": 2.84, "H129–Cl124": 4.25, "Si112–O125": 3.95, "O128–H129": 0.96, "O125–H126": 0.96, "Si112–Cl124": 2.05}}, {"state": "saddle 1", "is": "a saddle", "energy_eV": -0.34, "lengths_Å": {"H126–O128": 1.84, "H129–Cl124": 2.89, "Si112–O125": 2.46, "O128–H129": 0.96, "O125–H126": 0.98, "Si112–Cl124": 2.07}, "angles_deg": {"H129–O128–H126": 104, "O125–H126–O128": 170, "O128–H129–Cl124": 111, "Si112–Cl124–H129": 115, "H126–O125–Si112": 112, "Cl124–Si112–O125": 74}, "imaginary_wavenumber_per_cm": 110, "bonded_neighbours_Å": {"Si112": "O98 1.62, C115 1.87, Cl124 2.07, Cl123 2.10", "Cl124": "Si112 2.07", "O125": "H127 0.97, H126 0.98", "H126": "O125 0.98", "O128": "H129 0.96, H130 0.97", "H129": "O128 0.96"}, "bader_charges_e": {"Si112": 3.08, "Cl124": -0.77, "O125": -1.24, "H126": 0.63, "O128": -1.17, "H129": 0.58}, "gap_eV": {"r²SCAN+rVV10": 5.75, "HSE06-D3(BJ)": 6.61}, "dipole_e_Å": -0.11}, {"state": "intermediate 1", "is": "a minimum", "energy_eV": -0.48, "lengths_Å": {"H126–O128": 1.63, "H129–Cl124": 2.53, "Si112–O125": 1.9, "O128–H129": 0.96, "O125–H126": 1.01, "Si112–Cl124": 2.15}}, {"state": "intermediate 2", "is": "a minimum", "energy_eV": -0.43, "lengths_Å": {"H126–O128": 1.42, "H129–Cl124": 2.63, "Si112–O125": 1.77, "O128–H129": 0.97, "O125–H126": 1.06, "Si112–Cl124": 2.27}}, {"state": "saddle 2", "is": "a saddle", "energy_eV": -0.38, "lengths_Å": {"H126–O128": 1.11, "H129–Cl124": 2.02, "Si112–O125": 1.7, "O128–H129": 1.01, "O125–H126": 1.33, "Si112–Cl124": 2.49}, "angles_deg": {"H129–O128–H126": 95, "O125–H126–O128": 166, "O128–H129–Cl124": 142, "Si112–Cl124–H129": 94, "H126–O125–Si112": 126, "Cl124–Si112–O125": 81}, "imaginary_wavenumber_per_cm": 84, "bonded_neighbours_Å": {"Si112": "O125 1.70, O98 1.70, C115 1.87, Cl123 2.11, Cl124 2.49", "Cl124": "Si112 2.49", "O125": "H127 0.97, Si112 1.70", "H126": "O128 1.11", "O128": "H130 0.98, H129 1.01, H126 1.11", "H129": "O128 1.01"}, "bader_charges_e": {"Si112": 3.08, "Cl124": -0.73, "O125": -1.43, "H126": 0.67, "O128": -1.21, "H129": 0.64}, "gap_eV": {"r²SCAN+rVV10": 5.19, "HSE06-D3(BJ)": 6.02}, "dipole_e_Å": -0.35}, {"state": "the path's end", "is": "a minimum", "energy_eV": -1.12, "lengths_Å": {"H126–O128": 0.97, "H129–Cl124": 1.35, "Si112–O125": 1.62, "O128–H129": 1.57, "O125–H126": 1.98, "Si112–Cl124": 4.69}, "stiff_vibrations_per_cm": [1427, 1625, 2050, 3011, 3060, 3623, 3676, 3730], "bonded_neighbours_Å": {"Si112": "O98 1.62, O125 1.62, C115 1.84, Cl123 2.09", "Cl124": "H129 1.35", "O125": "H127 0.97, Si112 1.62", "H126": "O128 0.97", "O128": "H130 0.97, H126 0.97", "H129": "Cl124 1.35"}, "bader_charges_e": {"Si112": 3.16, "Cl124": -0.5, "O125": -1.47, "H126": 0.62, "O128": -1.18, "H129": 0.43}, "gap_eV": {"r²SCAN+rVV10": 5.45, "HSE06-D3(BJ)": 6.37}, "dipole_e_Å": -0.55}, {"state": "the surface after the step", "is": "a minimum", "lengths_Å": {"Si112–O125": 1.6}, "stiff_vibrations_per_cm": [1435, 3008, 3056, 3709], "bonded_neighbours_Å": {"Si112": "O125 1.60, O98 1.62, C115 1.84, Cl123 2.10", "O125": "H127 0.97, Si112 1.60"}, "bader_charges_e": {"Si112": 3.17, "O125": -1.48}, "gap_eV": {"r²SCAN+rVV10": 6.48, "HSE06-D3(BJ)": 7.32}, "band_edges_from_the_vacuum_eV": {"r²SCAN+rVV10": {"highest_filled": -7.81, "lowest_empty": -1.32}, "HSE06-D3(BJ)": {"highest_filled": -8.47, "lowest_empty": -1.15}}, "dipole_e_Å": 0.14}, {"state": "the first leaving gas", "is": "a molecule of HCl", "lengths_Å": {"H129–Cl124": 1.28}, "stiff_vibrations_per_cm": [2970], "bonded_neighbours_Å": {"Cl124": "H129 1.28", "H129": "Cl124 1.28"}, "bader_charges_e": {"Cl124": -0.29, "H129": 0.29}, "homo_lumo_gap_eV": {"r²SCAN+rVV10": 7.77, "HSE06-D3(BJ)": 8.29}}, {"state": "the second leaving gas", "is": "a molecule of H₂O", "lengths_Å": {"H126–O128": 0.96}, "stiff_vibrations_per_cm": [1642, 3811, 3912], "bonded_neighbours_Å": {"H126": "O128 0.96", "O128": "H130 0.96, H126 0.96"}, "bader_charges_e": {"H126": 0.57, "O128": -1.13}, "homo_lumo_gap_eV": {"r²SCAN+rVV10": 7.22, "HSE06-D3(BJ)": 7.97}}]}, "structures": {"about": "Positions in Å of the reacting groups and the atoms that hold them, with the vacuum along +z. The slab is periodic in its plane, so two bonded atoms may be printed a cell apart. The minima and saddles are r²SCAN+rVV10's.", "the path's start": "O98 1.33 11.06 13.93; Si112 1.53 10.63 15.47; C115 2.38 9.00 15.70; Cl123 2.60 12.15 16.36; Cl124 -0.32 10.60 16.37; O125 -0.70 13.88 15.73; H126 -0.64 13.02 16.16; H127 -1.50 13.83 15.19; O128 -3.12 11.97 15.26; H129 -4.02 12.24 15.07; H130 -3.02 11.12 14.80", "saddle 1": "O98 1.05 11.01 13.98; Si112 1.35 10.92 15.57; C115 2.47 9.44 15.79; Cl123 2.59 12.52 16.15; Cl124 -0.14 10.44 16.92; O125 -0.24 12.80 15.50; H126 -1.16 12.49 15.37; H127 -0.11 13.54 14.90; O128 -2.81 11.66 15.30; H129 -2.82 11.10 16.08; H130 -2.84 11.04 14.56", "saddle 2": "O98 1.36 11.23 13.80; Si112 0.72 11.03 15.37; C115 1.16 9.25 15.72; Cl123 2.08 12.40 16.22; Cl124 -0.43 10.99 17.58; O125 -0.80 11.61 14.90; H126 -1.97 11.17 15.35; H127 -0.83 12.10 14.06; O128 -2.80 10.74 15.94; H129 -2.24 10.58 16.77; H130 -3.14 9.91 15.55", "the path's end": "O98 1.33 11.24 13.78; Si112 0.76 11.42 15.29; C115 0.57 9.83 16.18; Cl123 2.26 12.55 16.22; Cl124 -2.43 10.10 18.46; O125 -0.65 12.22 15.30; H126 -2.48 11.50 15.51; H127 -0.76 13.07 14.85; O128 -3.31 11.15 15.88; H129 -2.87 10.61 17.29; H130 -3.53 10.37 15.35"}, "notes_on_the_results": {"doubts": ["The path's start lies 0.51 eV above the adsorbed complex. No path up to it was converged, so a higher saddle may lie there. Or a much easier way may start from that complex."]}, "run_times": ["search for the lowest product with the learned potential PET-MAD and D3(BJ), 2 runs (126 to 130 atoms): 834 to 838 s each on 16 vCPUs (AMD EPYC).", "first guesses at the step's saddles with the learned potential PET-MAD and D3(BJ), 2 runs (126 to 130 atoms): 289 to 451 s each on 16 vCPUs (AMD EPYC, Intel Xeon).", "relaxations with a learned potential, and not DFT, 3 runs (124 to 130 atoms): 24 to 50 s each on one shared H100.", "checks of the proposed structures with the learned potential PET-MAD and D3(BJ), 3 runs (126 to 130 atoms): 37 to 3,078 s each on 8 vCPUs (AMD EPYC).", "r²SCAN+rVV10 relaxation in our DFT code, with the learned potential PET-MAD choosing the steps, 16 runs (112 to 130 atoms): 32 to 293 s each on 16 vCPUs (AMD EPYC, AMD EPYC 9755, Intel Xeon, Intel Xeon 6975P-C).", "r²SCAN+rVV10 single point in our DFT code, with a search for lower electronic states, 22 runs (112 to 130 atoms): 43 to 261 s each on 16 vCPUs (AMD EPYC, AMD EPYC 9755, Intel Xeon).", "r²SCAN+rVV10 relaxation of a molecule in our DFT code, with the learned potential PET-MAD choosing the steps, 4 runs (2 to 14 atoms): 12 to 34 s each on 8 vCPUs (AMD EPYC, AMD EPYC 9755).", "r²SCAN+rVV10 single point of a molecule in our DFT code, with a search for lower electronic states, 4 runs (2 to 14 atoms): 15 to 44 s each on 8 vCPUs (AMD EPYC, AMD EPYC 9755).", "search for the step's paths with the learned potential PET-MAD and D3(BJ) (130 atoms): 17,172 s on 16 vCPUs (AMD EPYC).", "searches for saddles and their ends with a learned potential, and not DFT, 3 runs (130 atoms): 30 to 723 s each on one shared H100.", "turning groups about their bonds, with no energies: 3 s on 4 vCPUs (AMD EPYC).", "r²SCAN+rVV10 search for saddles and their ends in our DFT code, with the learned potential PET-MAD choosing the steps, 2 runs (130 atoms): 847 to 3,491 s each on 16 vCPUs (AMD EPYC, Intel Xeon).", "rev-vdW-DF2 single point in our DFT code, with a search for lower electronic states, 2 runs (124 to 125 atoms): 61 to 88 s each on 16 vCPUs (AMD EPYC, Intel Xeon).", "RPBE single point in our DFT code, with a search for lower electronic states, 2 runs (124 to 125 atoms): 32 to 65 s each on 16 vCPUs (AMD EPYC, Intel Xeon).", "HSE06-D3(BJ) single point in our DFT code, with a search for lower electronic states, 2 runs (124 to 125 atoms): 267 to 311 s each on 16 vCPUs (Intel Xeon).", "ωB97M-V single point in our DFT code, with a search for lower electronic states, 2 runs (124 to 125 atoms): 759 to 1,375 s each on 16 vCPUs (AMD EPYC, Intel Xeon).", "rev-vdW-DF2 single point of a molecule in our DFT code, with a search for lower electronic states, 3 runs (2 to 3 atoms): 11 to 19 s each on 8 vCPUs (AMD EPYC, AMD EPYC 9755).", "RPBE single point of a molecule in our DFT code, with a search for lower electronic states, 3 runs (2 to 3 atoms): 6 to 9 s each on 8 vCPUs (AMD EPYC, AMD EPYC 9755).", "HSE06-D3(BJ) single point of a molecule in our DFT code, with a search for lower electronic states, 3 runs (2 to 3 atoms): 12 to 20 s each on 8 vCPUs (AMD EPYC, AMD EPYC 9755).", "ωB97M-V single point of a molecule in our DFT code, with a search for lower electronic states, 3 runs (2 to 3 atoms): 34 to 71 s each on 8 vCPUs (AMD EPYC, AMD EPYC 9755).", "rev-vdW-DF2 single points on 5 structures in our DFT code, with a search for lower electronic states (130 atoms): 232 s on 16 vCPUs (AMD EPYC).", "RPBE single points on 5 structures in our DFT code, with a search for lower electronic states (130 atoms): 149 s on 16 vCPUs (AMD EPYC).", "HSE06-D3(BJ) single points on 5 structures in our DFT code, with a search for lower electronic states (130 atoms): 1,372 s on 16 vCPUs (Intel Xeon).", "ωB97M-V single points on 5 structures in our DFT code, with a search for lower electronic states (130 atoms): 6,055 s on 16 vCPUs (Intel Xeon).", "r²SCAN+rVV10 force constants by finite differences in our DFT code, 6 runs (124 to 130 atoms): 491 to 2,077 s each on 16 vCPUs (AMD EPYC, AMD EPYC 9755, Intel Xeon).", "r²SCAN+rVV10 force constants by finite differences in our DFT code, 3 runs (2 to 3 atoms): 35 to 73 s each on 8 vCPUs (AMD EPYC, AMD EPYC 9755).", "single points of a molecule or a capped cluster in HSE06-D3(BJ), ωB97M-V, r²SCAN+rVV10, in a triple-zeta basis, in our DFT code, 9 runs (2 to 15 atoms): 4 to 23 s each on 8 vCPUs (AMD EPYC, Intel Xeon).", "CCSD(T) of a molecule or a capped cluster in a triple-zeta basis, with MP2 in a quadruple-zeta one, in our DFT code, 5 runs (2 to 10 atoms): 4 to 65 s each on 8 vCPUs (AMD EPYC, Intel Xeon).", "CCSD(T) of a molecule or a capped cluster in a triple-zeta basis, with MP2 in a quadruple-zeta one, in our DFT code, 4 runs (15 atoms): 30 to 104 s each on 16 vCPUs (AMD EPYC, Intel Xeon)."]}